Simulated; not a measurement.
{"subject": "Diffusion of Ag along the Σ7 (111) twist boundary of Cu (fcc)", "series": ["Solutes and the host's own atoms diffusing along the Σ7 (111) twist boundary of Cu (fcc), in which the moving element changes", "Diffusion of Ag along grain boundaries of Cu (fcc), in which the boundary changes", "Diffusion of Ag along the Σ7 (111) twist boundary of metals, in which the host changes"], "method": "Plane-wave PAW r²SCAN, at a cutoff of 450 eV, with no spin–orbit coupling, zero-point energy, tunnelling or entropy. The periodic cell has 273 sites and one defect, 11.6 Å from its images. Its size is fixed, as are the atoms at its second boundary, 14.6 Å away on one side and 12.5 Å on the other side. The perfect crystal's cell has 108 sites, and meshes that are about as dense. A learned potential proposed the defect's forms and the hops between them, some of several atoms at once, within about 4.5 Å of the boundary. An optimiser of ours then relaxed on r²SCAN's forces the forms that might be lowest, and the forms and saddles of the lowest routes, aiming at 0.03 eV/Å, on 4 k-points and with a Gaussian smearing of 0.25 eV. Those runs had no spin. Hops in which atoms pass from site to site in a ring round the cell were left out. Each relaxed hop was traced from end to end, in steps that move no atom by more than about 1 Å, so a short one may have no points but its ends and its top. No frequencies were calculated. Each energy is a single point on 20 k-points, with a search for lower electronic states, extrapolated from a smearing of 0.15 eV. There the program solves a few k-points and interpolates to the rest, and the search's trials take a coarser mesh. The other methods are such single points on r²SCAN's deciding structures, on 20 k-points, scaled to their own volume of Cu: PBEsol (360 eV, lengths × 0.9964) and RPBE (360 eV, lengths × 1.0269). Lengths, charges and moments are r²SCAN's. A route is a chain of hops that carries Ag on without end, at least partly along the named direction, and its migration barrier is its highest point over that defect's lowest form. A guest and its vacancy or extra atom travel together, within about half the cell's width, so routes on which they part are left out. Each activation energy counts from the lowest state in its own cell, so where the boundary binds the mover it can have a higher one than the crystal and still carry more. An activation energy adds the cost of forming that defect from the lowest state of Ag in the same cell, with the host's atoms taken from or given to the perfect crystal.", "known_errors": "In random cases without a gap, a second search, twice as hard and on another potential, changed the easiest direction's value by 0.03 eV on average (2% of the mean value), and by over 0.1 eV in 4 of 32, and the other direction's by 0.02 eV on average (1% of the mean value), and by over 0.1 eV in 3 of 32. In tests, mostly of metals' grain boundaries, a new search in a cell of about twice the area changed the easiest direction's value by 0.15 eV on average (8% of the mean value), and by over 0.1 eV in 7 of 12, and the other direction's by 0.13 eV on average (6% of the mean value), and by over 0.1 eV in 3 of 11. One ordered boundary or interface at 0 K isn't a real one, which is more disordered and has many routes.", "lab_check": "This sort missed its lab check, of activation energies in metals. Differences between guests in one metal were off by 0.41 eV, or 148% of their measured size. Differences between metals' self-diffusion were off by 0.50 eV, or 54% of their measured size. Most guests' measurements are of the triple product, which includes segregation, and were compared with the route's top over the guest in the perfect crystal. The median of three of our higher-energy boundaries stood for a polycrystal. Each was taken in its easiest direction, though a real polycrystal needs the harder ones too.", "clean_boundary": {"method": "r²SCAN", "crystal": "fcc", "sigma": 7, "disorientation_deg": 38.21, "energy_J_m2": 0.41, "excess_volume_A": 0.11, "work_of_separation_J_m2": 2.73, "roomiest_hole_radius_A": 1.83, "roomiest_hole_radius_in_the_bulk_A": 1.79, "repeat_in_coincidence_cells": 1, "found_by": "A search of 3,445 trials on interatomic potentials, ranked by the learned PET-MAD, varied the grains' slide, the boundary's number of atoms and its repeat, at the crystal's composition. r²SCAN relaxed the lowest candidates, and this is the lowest of those that ended soundly, or the simplest that ties with it. Another form lies within 3% of its energy."}, "doubts": ["Some of these results are doubtful; see the notes after them."], "in_the_perfect_crystal": [{"defect": "Ag on a site", "searched": {"PET-MAD": {"starts": 5, "forms": 1}, "r²SCAN": {"forms": 1}}, "forms": [{"form": "A", "Ag": {"neighbours_A": {"Cu": [2.59, 2.59, 2.59, 2.59, 2.59, 2.59, 2.59, 2.59, 2.59, 2.59, 2.59, 2.59]}, "next_atom_beyond_those_A": 3.57, "Voronoi_volume_A3": 12.3, "from_the_nearest_Cu_site_A": 0.0, "Bader_charge_e": -0.17}, "over_the_lowest_form_eV": {"r²SCAN": 0.0}}], "lowest_form_over_the_lowest_state_of_Ag_here_eV": {"r²SCAN": 0.0, "PBEsol": 0.0, "RPBE": 0.0}}, {"defect": "Ag in place of Cu, with one Cu vacancy", "searched": {"PET-MAD": {"starts": 20, "forms": 6, "paths": 13}, "r²SCAN": {"forms": 2, "paths": 2, "further_tops_looked_at": 1}}, "forms": [{"form": "A", "Ag": {"neighbours_A": {"Cu": [2.55, 2.55, 2.55, 2.55, 2.59, 2.59, 2.63, 2.64, 2.64, 2.64, 2.69]}, "next_atom_beyond_those_A": 3.43, "Voronoi_volume_A3": 13.5, "from_the_nearest_Cu_site_A": 0.14, "Bader_charge_e": -0.15}, "emptiest_Cu_site_before_it_was_emptied": {"neighbours_A": {"Cu": [2.53, 2.53, 2.53, 2.53, 2.53, 2.53, 2.53, 2.53, 2.53, 2.53, 2.53, 2.53]}, "next_atom_beyond_those_A": 3.58, "Voronoi_volume_A3": 11.4}, "nearest_atom_to_that_site_now_A": 2.38, "Ag_to_that_A": 2.38, "over_the_lowest_form_eV": {"r²SCAN": 0.0}}, {"form": "B", "Ag": {"neighbours_A": {"Cu": [2.58, 2.59, 2.59, 2.59, 2.59, 2.59, 2.6, 2.6, 2.6, 2.6, 2.6, 2.6]}, "next_atom_beyond_those_A": 3.56, "Voronoi_volume_A3": 12.3, "from_the_nearest_Cu_site_A": 0.02, "Bader_charge_e": -0.17}, "emptiest_Cu_site_before_it_was_emptied": {"neighbours_A": {"Cu": [2.53, 2.53, 2.53, 2.53, 2.53, 2.53, 2.53, 2.53, 2.53, 2.53, 2.53, 2.53]}, "next_atom_beyond_those_A": 3.58, "Voronoi_volume_A3": 11.4}, "nearest_atom_to_that_site_now_A": 2.45, "Ag_to_that_A": 4.36, "over_the_lowest_form_eV": {"r²SCAN": 0.15}}], "lowest_form_over_the_lowest_state_of_Ag_here_eV": {"r²SCAN": 1.0, "PBEsol": 1.11, "RPBE": 0.87}, "main_hops": [{"hop": 1, "between_forms": ["A", "A"], "atoms_that_move_A": [["Ag", 2.24]], "Ag_at_the_top": {"neighbours_A": {"Cu": [2.44, 2.44, 2.44, 2.44, 2.77, 2.77, 2.77, 2.77]}, "next_atom_beyond_those_A": 3.3, "Voronoi_volume_A3": 15.3, "Bader_charge_e": -0.05}, "top_over_its_two_ends_eV": {"r²SCAN": [0.63, 0.63]}, "top_over_the_lowest_form_eV": {"r²SCAN": 0.63}}, {"hop": 2, "between_forms": ["A", "B"], "atoms_that_move_A": [["Cu", 2.43]], "Cu_at_the_top": {"neighbours_A": {"Cu": [2.34, 2.34, 2.34, 2.34]}, "next_atom_beyond_those_A": 2.72, "Voronoi_volume_A3": 14.4, "Bader_charge_e": 0.08}, "top_over_its_two_ends_eV": {"r²SCAN": [0.8, 0.65]}, "top_over_the_lowest_form_eV": {"r²SCAN": 0.8}}], "lowest_route_in_any_direction": {"hops_in_a_repeat": 7, "repeat_A": 2.53, "highest_hop": 2, "migration_barrier_eV": {"r²SCAN": 0.8, "PBEsol": 0.81, "RPBE": 0.69}}}, {"defect": "Ag as an interstitial, or on a site beside an interstitial Cu atom", "not_calculated": "The learned potential put this defect's forms, and any routes that it found, over 1 eV above another's."}], "at_the_boundary": [{"defect": "Ag on a site", "searched": {"PET-MAD": {"starts": 44, "forms": 28}, "r²SCAN": {"forms": 15}}, "forms": [{"form": "A", "Ag": {"height_A": 1.03, "neighbours_A": {"Cu": [2.43, 2.57, 2.59, 2.6, 2.61, 2.62, 2.62, 2.63, 2.64, 2.65]}, "next_atom_beyond_those_A": 2.96, "Voronoi_volume_A3": 13.1, "from_the_nearest_Cu_site_A": 0.11, "Bader_charge_e": -0.13}, "over_the_lowest_form_eV": {"r²SCAN": 0.0}}, {"form": "B", "Ag": {"height_A": 1.03, "neighbours_A": {"Cu": [2.44, 2.56, 2.57, 2.61, 2.61, 2.61, 2.62, 2.63, 2.64, 2.65, 2.86, 3.11, 3.13]}, "next_atom_beyond_those_A": 3.56, "Voronoi_volume_A3": 13.0, "from_the_nearest_Cu_site_A": 0.1, "Bader_charge_e": -0.14}, "over_the_lowest_form_eV": {"r²SCAN": 0.02}}, {"form": "C", "Ag": {"height_A": 1.03, "neighbours_A": {"Cu": [2.5, 2.56, 2.57, 2.57, 2.61, 2.62, 2.62, 2.62, 2.64, 2.65, 2.65, 2.85]}, "next_atom_beyond_those_A": 3.29, "Voronoi_volume_A3": 12.7, "from_the_nearest_Cu_site_A": 0.05, "Bader_charge_e": -0.17}, "over_the_lowest_form_eV": {"r²SCAN": 0.07}}], "lowest_form_over_the_lowest_state_of_Ag_here_eV": {"r²SCAN": 0.0, "PBEsol": 0.0, "RPBE": 0.0}}, {"defect": "Ag in place of Cu, with one Cu vacancy", "searched": {"PET-MAD": {"starts": 326, "forms": 314, "paths": 587}, "r²SCAN": {"forms": 24, "paths": 23, "further_tops_looked_at": 9}}, "forms": [{"form": "A", "Ag": {"height_A": 0.0, "neighbours_A": {"Cu": [2.7, 2.7, 2.72, 2.73, 2.75, 2.76, 2.78, 2.78, 2.8, 2.8, 2.83, 2.83, 3.38, 3.38, 3.43, 3.43, 3.46, 3.46]}, "next_atom_beyond_those_A": 4.23, "Voronoi_volume_A3": 15.6, "from_the_nearest_Cu_site_A": 1.17, "Bader_charge_e": -0.01}, "emptiest_Cu_site_before_it_was_emptied": {"height_A": 1.13, "neighbours_A": {"Cu": [2.35, 2.48, 2.48, 2.49, 2.49, 2.53, 2.54, 2.55, 2.57, 2.58]}, "next_atom_beyond_those_A": 2.97, "Voronoi_volume_A3": 11.9}, "nearest_atom_to_that_site_now_A": 1.18, "Ag_to_that_A": 1.18, "over_the_lowest_form_eV": {"r²SCAN": 0.0}}, {"form": "B", "Ag": {"height_A": 0.01, "neighbours_A": {"Cu": [2.68, 2.69, 2.7, 2.72, 2.74, 2.76, 2.77, 2.81, 2.81, 2.82, 2.84, 2.85]}, "next_atom_beyond_those_A": 3.36, "Voronoi_volume_A3": 15.6, "from_the_nearest_Cu_site_A": 1.17, "Bader_charge_e": -0.01}, "emptiest_Cu_site_before_it_was_emptied": {"height_A": 1.12, "neighbours_A": {"Cu": [2.35, 2.46, 2.48, 2.5, 2.5, 2.54, 2.54, 2.54, 2.57, 2.59]}, "next_atom_beyond_those_A": 2.89, "Voronoi_volume_A3": 11.8}, "nearest_atom_to_that_site_now_A": 1.19, "Ag_to_that_A": 1.19, "over_the_lowest_form_eV": {"r²SCAN": 0.07}}, {"form": "C", "Ag": {"height_A": 0.0, "neighbours_A": {"Cu": [2.67, 2.68, 2.7, 2.72, 2.74, 2.76, 2.78, 2.81, 2.81, 2.83, 2.85, 2.85]}, "next_atom_beyond_those_A": 3.37, "Voronoi_volume_A3": 15.6, "from_the_nearest_Cu_site_A": 1.17, "Bader_charge_e": -0.01}, "emptiest_Cu_site_before_it_was_emptied": {"height_A": 1.11, "neighbours_A": {"Cu": [2.35, 2.47, 2.47, 2.49, 2.5, 2.54, 2.54, 2.55, 2.57, 2.59, 2.84]}, "next_atom_beyond_those_A": 3.13, "Voronoi_volume_A3": 11.8}, "nearest_atom_to_that_site_now_A": 1.18, "Ag_to_that_A": 1.18, "over_the_lowest_form_eV": {"r²SCAN": 0.08}}, {"form": "D", "Ag": {"height_A": 1.03, "neighbours_A": {"Cu": [2.56, 2.56, 2.56, 2.57, 2.59, 2.61, 2.62, 2.63, 2.67, 2.7, 2.74]}, "next_atom_beyond_those_A": 3.2, "Voronoi_volume_A3": 13.5, "from_the_nearest_Cu_site_A": 0.19, "Bader_charge_e": -0.16}, "emptiest_Cu_site_before_it_was_emptied": {"height_A": 1.12, "neighbours_A": {"Cu": [2.35, 2.46, 2.48, 2.5, 2.51, 2.54, 2.54, 2.55, 2.57, 2.59, 2.87, 3.01]}, "next_atom_beyond_those_A": 3.32, "Voronoi_volume_A3": 11.8}, "nearest_atom_to_that_site_now_A": 1.9, "Ag_to_that_A": 2.33, "over_the_lowest_form_eV": {"r²SCAN": 0.69}}, {"form": "E", "Ag": {"height_A": 1.03, "neighbours_A": {"Cu": [2.45, 2.51, 2.55, 2.58, 2.62, 2.7, 2.72, 2.73, 2.74, 2.76]}, "next_atom_beyond_those_A": 3.04, "Voronoi_volume_A3": 14.3, "from_the_nearest_Cu_site_A": 0.27, "Bader_charge_e": -0.12}, "emptiest_Cu_site_before_it_was_emptied": {"height_A": 1.05, "neighbours_A": {"Cu": [2.47, 2.5, 2.5, 2.51, 2.55, 2.55, 2.56, 2.56, 2.56, 2.56, 2.57, 2.59]}, "next_atom_beyond_those_A": 3.61, "Voronoi_volume_A3": 11.6}, "nearest_atom_to_that_site_now_A": 2.26, "Ag_to_that_A": 2.26, "over_the_lowest_form_eV": {"r²SCAN": 0.92}}, {"form": "F", "Ag": {"height_A": 1.01, "neighbours_A": {"Cu": [2.43, 2.55, 2.57, 2.6, 2.62, 2.62, 2.63, 2.63, 2.64, 2.66]}, "next_atom_beyond_those_A": 3.01, "Voronoi_volume_A3": 13.3, "from_the_nearest_Cu_site_A": 0.15, "Bader_charge_e": -0.16}, "emptiest_Cu_site_before_it_was_emptied": {"height_A": 1.06, "neighbours_A": {"Cu": [2.46, 2.46, 2.49, 2.49, 2.51, 2.54, 2.55, 2.55, 2.56, 2.57, 2.58, 2.87]}, "next_atom_beyond_those_A": 3.29, "Voronoi_volume_A3": 11.7}, "nearest_atom_to_that_site_now_A": 2.3, "Ag_to_that_A": 2.82, "over_the_lowest_form_eV": {"r²SCAN": 1.03}}], "lowest_form_over_the_lowest_state_of_Ag_here_eV": {"r²SCAN": 0.08, "PBEsol": 0.16, "RPBE": 0.06}, "main_hops": [{"hop": 1, "between_forms": ["E", "D"], "atoms_that_move_A": [["Ag", 2.08]], "Ag_at_the_top": {"height_A": 1.04, "neighbours_A": {"Cu": [2.43, 2.45, 2.48, 2.57, 2.59, 2.62, 2.79, 2.84]}, "next_atom_beyond_those_A": 3.23, "Voronoi_volume_A3": 15.1, "Bader_charge_e": -0.08}, "top_over_its_two_ends_eV": {"r²SCAN": [0.25, 0.48]}, "top_over_the_lowest_form_eV": {"r²SCAN": 1.18}}, {"hop": 2, "between_forms": ["one that isn't listed", "D"], "atoms_that_move_A": [["Cu", 2.55], ["Cu", 1.91]], "Cu_at_the_top": {"height_A": 1.09, "neighbours_A": {"Cu": [2.34, 2.35, 2.37, 2.44, 2.61, 2.69, 2.74], "Ag": [2.64]}, "next_atom_beyond_those_A": 3.17, "Voronoi_volume_A3": 14.1, "Bader_charge_e": 0.07}, "top_over_the_lowest_form_eV": {"r²SCAN": 1.37}}, {"hop": 3, "between_forms": ["one that isn't listed", "one that isn't listed"], "atoms_that_move_A": [["Cu", 2.68]], "Cu_at_the_top": {"height_A": 1.12, "neighbours_A": {"Cu": [2.27, 2.38, 2.4, 2.52, 2.61, 2.61], "Ag": [2.46]}, "next_atom_beyond_those_A": 3.05, "Voronoi_volume_A3": 14.2, "Bader_charge_e": 0.06}, "top_over_the_lowest_form_eV": {"r²SCAN": 1.39}}, {"hop": 4, "between_forms": ["one that isn't listed", "one that isn't listed"], "atoms_that_move_A": [["Cu", 2.6], ["Cu", 2.05]], "Cu_at_the_top": {"height_A": 1.12, "neighbours_A": {"Cu": [2.33, 2.35, 2.39, 2.5, 2.56, 2.68, 2.71], "Ag": [2.58]}, "next_atom_beyond_those_A": 3.16, "Voronoi_volume_A3": 14.1, "Bader_charge_e": 0.06}, "top_over_the_lowest_form_eV": {"r²SCAN": 1.43}}, {"hop": 5, "between_forms": ["E", "F"], "atoms_that_move_A": [["Cu", 2.6]], "Cu_at_the_top": {"height_A": 0.04, "neighbours_A": {"Cu": [2.45, 2.52, 2.52, 2.54, 2.7, 2.81, 2.88, 2.92, 2.97, 3.04, 3.06], "Ag": [2.67]}, "next_atom_beyond_those_A": 3.28, "Voronoi_volume_A3": 15.1, "Bader_charge_e": 0.13}, "top_over_its_two_ends_eV": {"r²SCAN": [0.51, 0.4]}, "top_over_the_lowest_form_eV": {"r²SCAN": 1.43}}], "lowest_route_along_[3-2-1]": {"hops_in_a_repeat": 11, "repeat_A": {"[3-2-1]": 3.34, "[14-5]": 5.79}, "highest_hop": 5, "migration_barrier_eV": {"r²SCAN": 1.43, "PBEsol": 1.43, "RPBE": 1.23}}, "lowest_route_along_[14-5]": {"hops_in_a_repeat": 11, "repeat_A": {"[3-2-1]": 3.34, "[14-5]": 5.79}, "highest_hop": 5, "migration_barrier_eV": {"r²SCAN": 1.43, "PBEsol": 1.43, "RPBE": 1.23}}}, {"defect": "Ag as an interstitial, or on a site beside an interstitial Cu atom", "not_calculated": "The learned potential put this defect's forms, and any routes that it found, over 1 eV above another's."}], "result": {"in the perfect crystal": {"carried_in_r²SCAN_by": "Ag in place of Cu, with one Cu vacancy", "activation_energy_eV": {"r²SCAN": 1.8, "PBEsol": 1.92, "RPBE": 1.56}}, "along [3-2-1]": {"carried_in_r²SCAN_by": "Ag in place of Cu, with one Cu vacancy", "activation_energy_eV": {"r²SCAN": 1.52, "PBEsol": 1.59, "RPBE": 1.29}}, "along [14-5]": {"carried_in_r²SCAN_by": "Ag in place of Cu, with one Cu vacancy", "activation_energy_eV": {"r²SCAN": 1.52, "PBEsol": 1.59, "RPBE": 1.29}}, "segregation_energy_eV_negative_if_bound": {"r²SCAN": -0.18, "PBEsol": -0.16, "RPBE": -0.14}, "easiest_top_over_the_lowest_state_in_the_perfect_crystal_eV": {"r²SCAN": 1.34, "PBEsol": 1.43, "RPBE": 1.15}, "easiest_direction_less_the_perfect_crystal_eV": {"r²SCAN": -0.28, "PBEsol": -0.33, "RPBE": -0.27}, "agreement": "The methods agree on the sign. In r²SCAN, PBEsol and RPBE the activation energy is lower along the boundary. They span 0.06 eV, or 18% of the largest.", "with_the_segregation_energy_counted": {"about": "That difference plus the segregation energy is the change in the activation energy of the flux of Ag, while it's dilute and in equilibrium with the perfect crystal. A strongly bound one soon fills its sites, and then gains less.", "easiest_direction_less_the_perfect_crystal_eV": {"r²SCAN": -0.46, "PBEsol": -0.49, "RPBE": -0.41}, "agreement": "The methods agree on the sign. In r²SCAN, PBEsol and RPBE that flux has a lower activation energy along the boundary. They span 0.08 eV, or 16% of the largest."}, "log10_rates": {"about": "The common logarithm of (kT/h) exp(−E/kT), per second, with that activation energy as E. The prefactor is assumed, and entropies and correlation are left out, so it may be off by a few powers of ten.", "at_100_C": {"easiest direction": {"r²SCAN": -7.6, "PBEsol": -8.6, "RPBE": -4.5, "spread": 4.1}, "perfect crystal": {"r²SCAN": -11.4, "PBEsol": -13.0, "RPBE": -8.2, "spread": 4.8}}, "at_400_C": {"easiest direction": {"r²SCAN": 1.8, "PBEsol": 1.2, "RPBE": 3.5, "spread": 2.3}, "perfect crystal": {"r²SCAN": -0.3, "PBEsol": -1.2, "RPBE": 1.5, "spread": 2.7}}}}, "structures": {"of": "Ag in place of Cu, with one Cu vacancy, at the boundary, relaxed in r²SCAN", "cell_A": [[10.0342, 5.7932, 0.0], [-10.0342, 5.7932, 0.0], [0.9193, 1.8469, 27.0566]], "boundary_at_z_A": 13.53, "symbols": "Cu Cu Cu Cu Cu Cu Cu Cu Cu Cu Cu Cu Cu Cu Cu Cu Cu Cu Cu Cu Cu Cu Cu Cu Cu Cu Cu Cu Cu Cu Cu Cu Cu Cu Cu Cu Cu Cu Cu Cu Cu Cu Cu Cu Cu Cu Cu Cu Cu Cu Cu Cu Cu Cu Cu Cu Cu Cu Cu Cu Cu Cu Cu Cu Cu Cu Cu Cu Cu Cu Cu Cu Cu Cu Cu Cu Cu Cu Cu Cu Cu Cu Cu Cu Cu Cu Cu Cu Cu Cu Cu Cu Cu Cu Cu Cu Cu Cu Cu Cu Cu Cu Cu Cu Cu Cu Cu Cu Cu Cu Cu Cu Cu Cu Cu Cu Cu Cu Cu Cu Cu Cu Cu Cu Cu Cu Cu Cu Cu Cu Cu Cu Cu Cu Cu Cu Cu Cu Cu Cu Cu Cu Cu Cu Cu Cu Cu Cu Cu Cu Cu Cu Cu Cu Cu Cu Cu Cu Cu Cu Cu Cu Cu Cu Cu Cu Cu Cu Cu Cu Cu Cu Cu Cu Cu Cu Cu Cu Cu Cu Cu Cu Cu Cu Cu Cu Cu Cu Cu Cu Cu Cu Cu Cu Cu Cu Cu Cu Cu Cu Cu Cu Cu Cu Cu Cu Cu Cu Cu Cu Cu Cu Cu Cu Cu Cu Cu Cu Cu Cu Cu Cu Cu Cu Cu Cu Cu Cu Cu Cu Cu Cu Cu Cu Cu Cu Cu Cu Cu Cu Cu Cu Cu Cu Cu Cu Cu Cu Cu Cu Cu Cu Cu Cu Cu Cu Cu Cu Cu Cu Cu Cu Cu Cu Cu Cu Cu Cu Cu Cu Cu Ag", "lowest_form_A": [[2.63, 9.51, 0.02], [-1.21, 6.23, 0.03], [-1.62, 8.68, 0.04], [0.7, 7.83, 0.04], [3.05, 7.07, 0.09], [0.29, 10.39, 0.09], [4.54, 11.11, 0.11], [2.14, 7.75, 24.89], [0.64, 11.78, 24.91], [4.57, 8.46, 24.91], [4.97, 11.02, 24.96], [2.66, 10.17, 24.96], [3.07, 12.63, 24.96], [0.22, 9.35, 24.98], [5.98, 3.72, 0.02], [2.14, 0.43, 0.03], [1.72, 2.89, 0.04], [4.04, 2.04, 0.04], [6.39, 1.28, 0.09], [3.64, 4.6, 0.09], [7.89, 5.32, 0.11], [5.48, 1.95, 24.89], [3.98, 5.99, 24.91], [7.92, 2.67, 24.91], [8.32, 5.23, 24.96], [6.0, 4.37, 24.96], [6.42, 6.84, 24.96], [3.56, 3.55, 24.98], [9.32, 9.51, 0.02], [5.48, 6.23, 0.03], [5.07, 8.68, 0.04], [7.38, 7.83, 0.04], [9.74, 7.07, 0.09], [6.98, 10.39, 0.09], [11.24, 11.11, 0.11], [8.83, 7.75, 24.89], [7.33, 11.78, 24.91], [11.26, 8.46, 24.91], [11.66, 11.02, 24.96], [9.34, 10.17, 24.96], [9.76, 12.63, 24.96], [6.91, 9.35, 24.98], [1.2, 9.21, 2.11], [3.59, 8.4, 2.12], [3.09, 10.87, 2.12], [-0.71, 7.56, 2.12], [-2.63, 5.92, 2.13], [1.67, 6.73, 2.13], [5.51, 10.04, 2.14], [1.67, 10.57, 4.19], [2.15, 8.09, 4.19], [-2.15, 7.27, 4.19], [4.06, 9.75, 4.19], [0.24, 6.44, 4.19], [-0.23, 8.92, 4.19], [5.97, 11.4, 4.2], [2.15, 11.93, 6.27], [2.63, 9.45, 6.26], [3.11, 6.97, 6.25], [-1.68, 8.62, 6.25], [0.24, 10.28, 6.26], [0.72, 7.79, 6.26], [4.54, 11.1, 6.26], [0.72, 11.63, 8.34], [3.1, 10.81, 8.34], [3.58, 8.32, 8.31], [5.5, 9.97, 8.31], [-0.72, 7.49, 8.31], [1.19, 9.15, 8.33], [1.67, 6.67, 8.31], [-2.17, 7.2, 10.36], [1.68, 10.51, 10.42], [5.97, 11.32, 10.38], [4.06, 9.68, 10.38], [3.57, 12.16, 10.44], [-0.26, 8.83, 10.38], [2.14, 8.02, 10.38], [3.08, 6.83, 12.43], [0.25, 10.13, 12.42], [2.68, 9.35, 12.43], [-1.75, 8.56, 12.46], [4.57, 11.04, 12.46], [0.7, 7.74, 12.46], [4.02, 9.97, 14.57], [1.61, 9.18, 14.58], [4.57, 12.46, 14.6], [-0.68, 8.31, 14.6], [-0.28, 10.89, 14.61], [3.61, 7.56, 14.62], [-1.2, 9.7, 16.65], [3.08, 8.88, 16.66], [3.56, 11.35, 16.62], [0.71, 8.04, 16.67], [5.96, 12.19, 16.68], [-1.67, 7.22, 16.69], [1.18, 10.54, 16.63], [4.52, 8.57, 18.74], [5.0, 11.06, 18.72], [2.14, 7.75, 18.74], [2.61, 10.23, 18.71], [3.09, 12.71, 18.72], [0.23, 9.4, 18.73], [0.71, 11.88, 18.72], [3.57, 7.45, 20.8], [4.05, 9.94, 20.8], [4.52, 12.42, 20.8], [1.66, 9.1, 20.8], [2.13, 11.58, 20.79], [-0.73, 8.28, 20.81], [-0.25, 10.76, 20.8], [3.1, 8.82, 22.86], [5.94, 12.12, 22.86], [1.65, 12.93, 22.86], [3.56, 11.29, 22.87], [0.68, 7.98, 22.88], [1.18, 10.45, 22.88], [-1.2, 9.65, 22.89], [4.55, 3.41, 2.11], [6.94, 2.61, 2.12], [6.44, 5.08, 2.12], [2.63, 1.76, 2.12], [0.72, 0.13, 2.14], [5.01, 0.94, 2.14], [8.86, 4.24, 2.14], [5.01, 4.78, 4.18], [5.5, 2.3, 4.19], [1.2, 1.47, 4.2], [7.41, 3.96, 4.19], [3.58, 0.64, 4.2], [3.11, 3.12, 4.19], [9.32, 5.61, 4.2], [5.49, 6.14, 6.25], [5.97, 3.65, 6.25], [6.45, 1.17, 6.26], [1.67, 2.82, 6.26], [3.58, 4.48, 6.25], [4.06, 1.99, 6.26], [7.88, 5.31, 6.25], [4.06, 5.84, 8.31], [6.45, 5.01, 8.31], [6.91, 2.53, 8.32], [8.83, 4.18, 8.31], [2.62, 1.69, 8.35], [4.53, 3.35, 8.32], [5.01, 0.87, 8.34], [1.2, 1.38, 10.43], [5.01, 4.71, 10.36], [9.32, 5.52, 10.38], [7.4, 3.89, 10.38], [6.94, 6.38, 10.37], [3.09, 3.04, 10.4], [5.47, 2.23, 10.4], [5.49, 6.12, 12.37], [6.4, 1.06, 12.44], [3.62, 4.36, 12.44], [6.0, 3.62, 12.45], [1.61, 2.74, 12.48], [7.89, 5.26, 12.46], [4.03, 1.95, 12.48], [7.39, 4.16, 14.58], [4.97, 3.36, 14.6], [7.88, 6.65, 14.6], [2.67, 2.57, 14.63], [3.07, 5.09, 14.62], [6.98, 1.75, 14.63], [5.48, 5.8, 14.69], [2.13, 3.9, 16.67], [6.44, 3.08, 16.67], [6.93, 5.55, 16.68], [4.05, 2.24, 16.68], [9.31, 6.4, 16.68], [1.67, 1.41, 16.64], [4.51, 4.72, 16.7], [7.88, 2.79, 18.74], [8.35, 5.26, 18.74], [5.48, 1.96, 18.74], [5.96, 4.43, 18.75], [6.44, 6.92, 18.75], [3.57, 3.6, 18.75], [4.05, 6.09, 18.75], [6.92, 1.66, 20.8], [7.4, 4.14, 20.81], [7.86, 6.62, 20.81], [5.0, 3.31, 20.81], [5.48, 5.79, 20.81], [2.61, 2.48, 20.8], [3.09, 4.96, 20.82], [6.45, 3.02, 22.86], [9.29, 6.33, 22.86], [5.0, 7.14, 22.87], [6.91, 5.5, 22.88], [4.03, 2.19, 22.88], [4.53, 4.65, 22.89], [2.14, 3.85, 22.89], [7.9, 9.21, 2.11], [10.28, 8.4, 2.12], [9.78, 10.87, 2.12], [5.98, 7.56, 2.12], [4.06, 5.92, 2.13], [8.36, 6.73, 2.14], [12.2, 10.04, 2.14], [8.36, 10.57, 4.18], [8.85, 8.09, 4.19], [4.54, 7.27, 4.18], [10.76, 9.75, 4.19], [6.93, 6.43, 4.19], [6.46, 8.91, 4.18], [12.66, 11.4, 4.19], [8.84, 11.93, 6.25], [9.32, 9.44, 6.26], [9.8, 6.96, 6.26], [5.02, 8.62, 6.25], [6.93, 10.27, 6.25], [7.41, 7.79, 6.25], [11.23, 11.1, 6.25], [7.4, 11.62, 8.31], [9.8, 10.8, 8.32], [10.27, 8.32, 8.34], [12.18, 9.97, 8.32], [5.97, 7.49, 8.31], [7.88, 9.14, 8.32], [8.36, 6.66, 8.32], [4.52, 7.2, 10.36], [8.37, 10.5, 10.36], [12.66, 11.32, 10.37], [10.76, 9.67, 10.39], [10.28, 12.16, 10.37], [6.45, 8.84, 10.38], [8.85, 8.02, 10.4], [8.83, 11.91, 12.36], [9.76, 6.83, 12.44], [6.99, 10.17, 12.43], [9.36, 9.4, 12.46], [4.97, 8.56, 12.45], [11.24, 11.05, 12.46], [7.4, 7.76, 12.48], [10.73, 9.97, 14.59], [8.28, 9.16, 14.6], [11.24, 12.46, 14.59], [5.99, 8.3, 14.6], [6.4, 10.86, 14.62], [10.28, 7.58, 14.63], [8.83, 11.6, 14.69], [5.47, 9.69, 16.65], [9.77, 8.88, 16.68], [10.28, 11.35, 16.69], [7.39, 8.03, 16.68], [12.66, 12.19, 16.68], [5.0, 7.21, 16.69], [7.85, 10.52, 16.69], [11.21, 8.57, 18.73], [11.7, 11.05, 18.75], [8.82, 7.75, 18.74], [9.3, 10.23, 18.75], [9.79, 12.72, 18.74], [6.9, 9.4, 18.74], [7.39, 11.89, 18.75], [10.26, 7.45, 20.79], [10.74, 9.93, 20.81], [11.21, 12.42, 20.81], [8.34, 9.1, 20.81], [8.82, 11.58, 20.81], [5.95, 8.28, 20.81], [6.43, 10.76, 20.81], [9.79, 8.81, 22.86], [12.64, 12.12, 22.86], [8.34, 12.93, 22.86], [10.26, 11.29, 22.88], [7.37, 7.98, 22.88], [7.87, 10.45, 22.88], [5.48, 9.65, 22.88], [2.13, 11.75, 13.53]], "top_of_the_easiest_route_A": [[2.63, 9.51, 0.02], [-1.21, 6.23, 0.03], [-1.62, 8.68, 0.04], [0.7, 7.83, 0.04], [3.05, 7.07, 0.09], [0.29, 10.39, 0.09], [4.54, 11.11, 0.11], [2.14, 7.75, 24.89], [0.64, 11.78, 24.91], [4.57, 8.46, 24.91], [4.97, 11.02, 24.96], [2.66, 10.17, 24.96], [3.07, 12.63, 24.96], [0.22, 9.35, 24.98], [5.98, 3.72, 0.02], [2.14, 0.43, 0.03], [1.72, 2.89, 0.04], [4.04, 2.04, 0.04], [6.39, 1.28, 0.09], [3.64, 4.6, 0.09], [7.89, 5.32, 0.11], [5.48, 1.95, 24.89], [3.98, 5.99, 24.91], [7.92, 2.67, 24.91], [8.32, 5.23, 24.96], [6.0, 4.37, 24.96], [6.42, 6.84, 24.96], [3.56, 3.55, 24.98], [9.32, 9.51, 0.02], [5.48, 6.23, 0.03], [5.07, 8.68, 0.04], [7.38, 7.83, 0.04], [9.74, 7.07, 0.09], [6.98, 10.39, 0.09], [11.24, 11.11, 0.11], [8.83, 7.75, 24.89], [7.33, 11.78, 24.91], [11.26, 8.46, 24.91], [11.66, 11.02, 24.96], [9.34, 10.17, 24.96], [9.76, 12.63, 24.96], [6.91, 9.35, 24.98], [1.18, 9.18, 2.11], [3.57, 8.37, 2.11], [3.07, 10.84, 2.11], [-0.74, 7.53, 2.12], [-2.65, 5.89, 2.13], [1.64, 6.7, 2.13], [5.49, 10.01, 2.13], [1.63, 10.51, 4.18], [2.11, 8.03, 4.18], [-2.19, 7.21, 4.18], [4.02, 9.69, 4.18], [0.19, 6.37, 4.18], [-0.28, 8.86, 4.18], [5.93, 11.35, 4.19], [2.08, 11.84, 6.24], [2.56, 9.36, 6.24], [3.04, 6.88, 6.25], [-1.74, 8.54, 6.24], [0.17, 10.19, 6.24], [0.65, 7.7, 6.24], [4.47, 11.01, 6.25], [0.62, 11.52, 8.3], [3.01, 10.69, 8.3], [3.49, 8.21, 8.32], [5.4, 9.86, 8.32], [-0.82, 7.37, 8.28], [1.1, 9.03, 8.29], [1.58, 6.55, 8.31], [-2.29, 7.06, 10.35], [1.55, 10.35, 10.34], [5.86, 11.18, 10.39], [3.96, 9.55, 10.38], [3.45, 12.02, 10.36], [-0.36, 8.69, 10.33], [2.04, 7.88, 10.39], [1.91, 11.7, 12.36], [2.97, 6.73, 12.48], [0.08, 9.98, 12.34], [2.56, 9.25, 12.42], [-1.82, 8.37, 12.4], [4.4, 10.95, 12.44], [0.57, 7.6, 12.44], [4.17, 10.07, 14.62], [1.77, 9.24, 14.65], [4.72, 12.62, 14.57], [-0.6, 8.45, 14.54], [3.72, 7.66, 14.61], [2.4, 11.81, 14.66], [-1.12, 9.79, 16.69], [3.21, 8.99, 16.7], [3.72, 11.48, 16.69], [0.79, 8.14, 16.66], [6.08, 12.34, 16.66], [-1.6, 7.35, 16.66], [1.33, 10.64, 16.73], [4.61, 8.67, 18.75], [5.1, 11.16, 18.75], [2.21, 7.84, 18.74], [2.71, 10.32, 18.77], [3.18, 12.81, 18.73], [0.31, 9.49, 18.75], [0.8, 11.98, 18.76], [3.62, 7.51, 20.8], [4.11, 10.0, 20.82], [4.57, 12.48, 20.8], [1.71, 9.16, 20.81], [2.19, 11.65, 20.82], [-0.68, 8.34, 20.81], [-0.2, 10.82, 20.82], [3.13, 8.85, 22.87], [5.97, 12.16, 22.86], [1.68, 12.96, 22.87], [3.6, 11.33, 22.88], [0.71, 8.02, 22.88], [1.21, 10.48, 22.88], [-1.18, 9.68, 22.89], [4.53, 3.39, 2.11], [6.92, 2.58, 2.11], [6.41, 5.05, 2.11], [2.61, 1.74, 2.12], [0.69, 0.1, 2.13], [4.99, 0.91, 2.13], [8.83, 4.22, 2.13], [4.97, 4.72, 4.18], [5.45, 2.24, 4.18], [1.15, 1.42, 4.19], [7.36, 3.9, 4.18], [3.54, 0.58, 4.18], [3.06, 3.06, 4.18], [9.27, 5.55, 4.19], [5.42, 6.05, 6.25], [5.9, 3.57, 6.25], [6.38, 1.09, 6.25], [1.6, 2.74, 6.25], [3.51, 4.4, 6.25], [3.99, 1.91, 6.24], [7.81, 5.23, 6.25], [3.96, 5.73, 8.31], [6.36, 4.9, 8.32], [6.83, 2.42, 8.31], [8.74, 4.07, 8.31], [2.52, 1.59, 8.31], [4.43, 3.24, 8.3], [4.92, 0.75, 8.31], [1.04, 1.28, 10.37], [4.9, 4.55, 10.35], [9.19, 5.4, 10.37], [7.3, 3.76, 10.39], [6.82, 6.21, 10.4], [2.97, 2.91, 10.37], [5.36, 2.06, 10.36], [5.36, 5.82, 12.39], [6.31, 0.9, 12.47], [3.47, 4.2, 12.44], [5.86, 3.35, 12.36], [1.51, 2.62, 12.45], [7.51, 4.69, 13.57], [3.86, 1.78, 12.44], [5.12, 3.61, 14.59], [8.01, 6.9, 14.66], [2.79, 2.71, 14.56], [3.23, 5.22, 14.6], [7.06, 2.02, 14.54], [5.67, 6.05, 14.7], [2.25, 4.02, 16.65], [6.54, 3.22, 16.65], [7.05, 5.66, 16.67], [4.16, 2.38, 16.64], [9.42, 6.54, 16.74], [1.77, 1.55, 16.66], [4.63, 4.86, 16.68], [7.94, 2.88, 18.73], [8.44, 5.35, 18.75], [5.56, 2.05, 18.73], [6.04, 4.53, 18.73], [6.52, 7.01, 18.75], [3.65, 3.7, 18.73], [4.13, 6.19, 18.75], [6.96, 1.72, 20.8], [7.45, 4.2, 20.81], [7.92, 6.68, 20.81], [5.05, 3.37, 20.8], [5.53, 5.85, 20.81], [2.66, 2.55, 20.81], [3.15, 5.03, 20.81], [6.47, 3.05, 22.86], [9.32, 6.36, 22.86], [5.02, 7.17, 22.86], [6.94, 5.53, 22.88], [4.06, 2.22, 22.88], [4.56, 4.69, 22.88], [2.17, 3.88, 22.89], [7.87, 9.18, 2.11], [10.26, 8.37, 2.12], [9.76, 10.84, 2.11], [5.95, 7.53, 2.12], [4.04, 5.89, 2.13], [8.33, 6.7, 2.13], [12.18, 10.01, 2.13], [8.31, 10.51, 4.17], [8.8, 8.03, 4.18], [4.5, 7.21, 4.19], [10.7, 9.69, 4.18], [6.88, 6.38, 4.19], [6.41, 8.86, 4.19], [12.62, 11.34, 4.19], [8.76, 11.84, 6.23], [9.24, 9.36, 6.24], [9.72, 6.88, 6.25], [4.95, 8.53, 6.26], [6.86, 10.19, 6.24], [7.33, 7.7, 6.25], [11.16, 11.02, 6.25], [7.3, 11.52, 8.3], [9.69, 10.69, 8.3], [10.17, 8.22, 8.31], [12.09, 9.87, 8.31], [5.88, 7.38, 8.32], [7.78, 9.03, 8.31], [8.26, 6.55, 8.32], [4.43, 7.05, 10.4], [8.24, 10.35, 10.35], [12.56, 11.2, 10.38], [10.63, 9.56, 10.37], [10.16, 12.03, 10.35], [6.33, 8.69, 10.4], [8.7, 7.88, 10.4], [8.68, 11.68, 12.36], [9.53, 6.69, 12.44], [6.82, 9.98, 12.47], [9.24, 9.2, 12.43], [4.86, 8.4, 12.48], [11.11, 10.95, 12.42], [7.2, 7.51, 12.48], [10.84, 10.09, 14.61], [8.41, 9.36, 14.64], [11.36, 12.55, 14.58], [6.11, 8.52, 14.6], [6.57, 11.05, 14.6], [10.4, 7.72, 14.56], [8.98, 11.81, 14.68], [5.6, 9.83, 16.68], [9.88, 8.99, 16.68], [10.37, 11.46, 16.69], [7.49, 8.17, 16.71], [12.75, 12.31, 16.68], [5.11, 7.35, 16.7], [7.97, 10.66, 16.71], [11.3, 8.67, 18.73], [11.78, 11.15, 18.74], [8.91, 7.85, 18.77], [9.39, 10.32, 18.75], [9.86, 12.8, 18.74], [7.0, 9.5, 18.76], [7.47, 11.98, 18.75], [10.31, 7.51, 20.81], [10.79, 10.0, 20.81], [11.26, 12.48, 20.8], [8.4, 9.17, 20.82], [8.88, 11.65, 20.81], [6.01, 8.34, 20.82], [6.49, 10.82, 20.82], [9.82, 8.85, 22.87], [12.66, 12.16, 22.86], [8.37, 12.97, 22.86], [10.28, 11.33, 22.88], [7.4, 8.02, 22.88], [7.9, 10.48, 22.89], [5.51, 9.68, 22.9], [-0.12, 10.99, 14.6]]}, "notes_on_the_results": {"doubts": ["For Ag in place of Cu, with one Cu vacancy, at the boundary: at its highest point in either direction the two sides have sheared by 0.5 Å, which one defect couldn't do to a wide boundary, so that barrier may depend on the cell's width."]}, "run_times": ["search for forms and paths on the learned potential PET-MAD, 18 runs (107 to 273 atoms): 3 to 5,897 s each on 8 vCPUs (AMD EPYC, Intel Xeon).", "search for forms and paths on the learned potential PET-MAD, 2 runs (272 to 274 atoms): 7,957 to 31,001 s each on 16 vCPUs (AMD EPYC, Intel Xeon).", "force constants on the learned potential PET-MAD, from which DFT's optimiser starts, 27 runs (272 to 273 atoms): 89 to 596 s each on 8 vCPUs (AMD EPYC, Intel Xeon).", "r²SCAN relaxations of forms, paths and saddles in the DFT code, 31 runs (272 to 273 atoms): 22 to 397 s each on one H100.", "r²SCAN single point, with a search for lower electronic states, in the DFT code, 14 runs (272 to 273 atoms): 84 to 101 s each on one H100.", "PBEsol stresses of the perfect crystal, for its lattice, in the DFT code (1 atoms): 4 s on 16 vCPUs (AMD EPYC).", "PBEsol single point, with a search for lower electronic states, in the DFT code, 5 runs (272 to 273 atoms): 45 to 51 s each on one H100.", "RPBE stresses of the perfect crystal, for its lattice, in the DFT code (1 atoms): 5 s on 16 vCPUs (AMD EPYC).", "RPBE single point, with a search for lower electronic states, in the DFT code, 5 runs (272 to 273 atoms): 47 to 52 s each on one H100.", "r²SCAN single point, with a search for lower electronic states, in the DFT code (273 atoms): 1,506 s on 32 vCPUs (AMD EPYC).", "PBEsol single point, with a search for lower electronic states, in the DFT code (273 atoms): 669 s on 32 vCPUs (AMD EPYC).", "RPBE single point, with a search for lower electronic states, in the DFT code (273 atoms): 787 s on 32 vCPUs (AMD EPYC).", "r²SCAN relaxations of forms, paths and saddles in the DFT code, 5 runs (107 to 108 atoms): 112 to 217 s each on 8 vCPUs (AMD EPYC).", "r²SCAN single point, with a search for lower electronic states, in the DFT code, 5 runs (107 to 108 atoms): 30 to 40 s each on one H200.", "PBEsol single point, with a search for lower electronic states, in the DFT code, 4 runs (107 to 108 atoms): 311 to 349 s each on 8 vCPUs (AMD EPYC).", "RPBE single point, with a search for lower electronic states, in the DFT code, 4 runs (107 to 108 atoms): 305 to 349 s each on 8 vCPUs (AMD EPYC).", "r²SCAN single point, with a search for lower electronic states, in the DFT code (108 atoms): 371 s on 16 vCPUs (AMD EPYC)."]}